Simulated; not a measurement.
{"formula": "Na2Sn2Ge2O7", "space_group": "P-3", "property": "effective masses", "method": {"name": "r²SCAN without spin–orbit coupling or phonons, as the bare bands' conductivity masses, averaged over each edge's carriers at 300 K", "program": "The DFT code and BoltzTraP2 26.3.1", "known_error": "In our tests against HSE06 with spin–orbit coupling, r²SCAN's mean masses were 8% off for the electrons of 12 semiconductors and 13% off for the holes of nine, which were mostly too light."}, "notes": ["A carrier's mass is the harmonic mean over directions.", "The distance to the next band is the least at one k-point, among the states within 0.1 eV of the edge.", "Coordinates of k are in the reciprocal axes of the conventional cell.", "The remaining notes are on the crystal's structure and ground state.", "The gap in r²SCAN is typically 20 to 30% too narrow, by our tests."], "structure": {"cell": {"a": 5.495, "c": 7.433}, "sites": [["Na", "2d", "1/3", "2/3", 0.4351], ["Sn", "2d", "1/3", "2/3", 0.8682], ["Ge", "2c", 0, 0, 0.2386], ["O", "1a", 0, 0, 0], ["O", "6g", 0.0771, 0.3358, 0.693]], "relaxed_in": "r²SCAN", "starting_structure": "a calculated one, made by putting other elements into a structure from the Materials Project or the Crystallography Open Database and relaxing it with the learned potential PET-OMat"}, "values": {"electron_mass_mₑ": 0.53, "electron_masses_by_direction_mₑ": {"in the ab plane": 0.44, "along c": 0.96}, "electron_density_of_states_mass_mₑ": 0.88, "effective_density_of_conduction_states_at_300_K_per_cm3": 2.1e+19, "conduction_bottom_at": "near k = (0.67, −0.33, 0.1)", "distance_to_the_next_conduction_band_eV": 2.31, "hole_mass_mₑ": 0.98, "hole_masses_by_direction_mₑ": {"in the ab plane": 0.98, "along c": 0.99}, "hole_density_of_states_mass_mₑ": 0.95, "effective_density_of_valence_states_at_300_K_per_cm3": 2.3e+19, "valence_top_at": "Γ", "distance_to_the_next_valence_band_eV": 2.08}, "ground_state": {"method": "r²SCAN", "program": "dft", "energy_above_hull_meV_per_atom": 0, "magnetic_order": "none"}, "run_times": {"this_property": ["r²SCAN single point with band energies, 2 runs (13 atoms, 48 k-points): 20 s (bands at 52 k-points) and 30 s (bands at 73 k-points) on 4 vCPUs (Intel Xeon).", "r²SCAN single point with band energies, 4 runs (13 atoms, 48 k-points): from 8 s (bands at 255 k-points) to 17 s (bands at 249 k-points) on 16 vCPUs, summing to 51 s.", "BoltzTraP2, band interpolation and Boltzmann transport (13 atoms, 2 bands, 589 irreducible k-points): 21 s on 4 vCPUs (Intel Xeon).", "Together these used 18 vCPU-minutes."]}}